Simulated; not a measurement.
{"formula": "AlN", "space_group": "Fm-3m", "property": "point defect", "of": {"defect": "C on N's site"}, "method": {"name": "HSE06 supercell at one k-point, with the atoms held where r²SCAN left them after a search in PBEsol, and corrected for its size", "program": "VASP 6.6.1, with our DFT code for the band gap and the permittivities, and pydefect 0.10.1 for the correction", "known_error": "Only two deep acceptors' levels were checked, which were 0.06 and 0.13 eV deeper than measured."}, "notes": ["Each charge's spin was chosen at a k-point that splits degenerate levels, and in PBEsol unless another came close there, so a higher one may be the true one. Only the nearest neighbours are listed, so longer bonds may be left out.", "The remaining notes are on the crystal's structure and ground state.", "A real form can lie above another if it is made at high pressure or temperature. DFT can also misrank two forms, as r²SCAN puts rutile above anatase, and hcp Co above bcc.", "The gap in r²SCAN is typically 20 to 30% too narrow, by our tests."], "caution": "Some of these results are doubtful; see the notes after them.", "structure": {"cell": {"a": 4.038}, "sites": [["Al", "4a", 0, 0, 0], ["N", "4b", 0.5, 0.5, 0.5]], "relaxed_in": "r²SCAN", "starting_structure": "a calculated one from the Materials Project"}, "values": {"host_band_gap_eV": 6.06, "stable_charges": [2, 1, 0, -1], "transition_levels": [{"charges": "+2/+1", "above_valence_band_eV": 0.11, "below_conduction_band_eV": 5.94}, {"charges": "+1/0", "above_valence_band_eV": 0.45, "below_conduction_band_eV": 5.61}, {"charges": "0/-1", "above_valence_band_eV": 0.81, "below_conduction_band_eV": 5.25}]}, "ground_state": {"method": "r²SCAN", "program": "our DFT code", "energy_above_hull_meV_per_atom": 169, "magnetic_order": "none"}, "notes_on_the_results": {"notes": ["Charges from +3 to −1 were calculated, in a supercell of 78 atoms whose images lie 9.5 Å apart. There, at one mean-value k-point, away from Γ, VASP relaxed 17 defect structures with PBEsol, and then, with r²SCAN, the best at each charge that the defect held. A relaxation stops, often at its first step in the second functional, once it is predicted to gain under 4 meV more in the first or 8 meV in the second, and that gain is counted. One that runs out of steps may have up to 50 meV left. The size correction (after Kumagai and Oba) uses a static permittivity of 17.9.", "VASP then ran HSE06 on five of the defect's structures and on the perfect cell, with the atoms held. Those are the states that were stable in r²SCAN or might become so, and the hybrid hasn't tested any other charge. The valence-band top is the perfect cell's highest level, moved by r²SCAN's step from its k-point to the true top, and the gap of 6.1 eV is HSE06's by our DFT code.", "As the Fermi level rises through the gap, the defect's charge goes from +2 to +1, then 0, then −1. (+2/+1) lies 0.11 eV above the valence-band top and 5.94 eV below the conduction-band bottom. (+1/0) lies 0.45 eV above the valence-band top and 5.61 eV below the conduction-band bottom. (0/−1) lies 0.81 eV above the valence-band top and 5.25 eV below the conduction-band bottom.", "Counting from the valence-band top, the study from r²SCAN's energies, in the same gap, has (+2/+1) at 0.46 eV; (+1/0) at 0.75 eV; (0/−1) at 1.08 eV. Not all of that study's levels are settled.", "At a charge of −1, it has 6 Al at 1.99 Å, where N had 6 Al at 2.02 Å. At a charge of 0, with one unpaired electron and 44% of the atoms' spin on one C, it has 6 Al at 2.04 Å, where N had 6 Al at 2.02 Å. At a charge of +1, with two unpaired electrons and 40% of the atoms' spin on one C, it has 6 Al at 2.06 to 2.09 Å, where N had 6 Al at 2.02 Å. At a charge of +2, with three unpaired electrons and 37% of the atoms' spin on one C, it has 6 Al at 2.10 Å, where N had 6 Al at 2.02 Å.", "That near the valence-band top, and at so high a charge, (+2/+1) may not lie in the gap at all, given the error of the correction for the cell's size.", "HSE06 often makes so wide a gap too narrow, by a few tenths of an eV or, in the widest, by over 2 eV, so levels may lie further from one edge or both than is given, and one just inside the true gap may be missed.", "The remaining notes are on the crystal's structure and ground state.", "The crystal lies 169 meV per atom above another structure of this formula, a measured one (COD 9008860) in space group P6_3mc."]}, "run_times": {"this_property": ["Our DFT code, r²SCAN single point (2 atoms, 8×8×8 k-mesh): 4 s on 4 vCPUs (Intel Xeon).", "Our DFT code, HSE06 single point with band energies (2 atoms, 7×7×7 k-mesh, bands at 1 k-point): 4 s on 16 vCPUs (AMD EPYC).", "Our DFT code, r²SCAN single point with band energies (2 atoms, 10×10×10 k-mesh, bands at 4 k-points): 2 s on 4 vCPUs (AMD EPYC).", "Our DFT code, r²SCAN DFPT Γ-point phonons, permittivity and Born charges with their ground state (2 atoms, 8×8×8 k-mesh, further k-points of its own for the field's response): 5 s on 4 vCPUs (AMD EPYC).", "pydefect, finite-size charge corrections, 26 runs: 2 to 3 s each on 4 vCPUs, summing to 59 s.", "Its runs, timed or not, include those on the perfect crystal, and the semilocal search for the defect's structures."]}}